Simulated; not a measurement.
{"formula": "Cu3Ag2Ga8", "space_group": "P2/m", "property": "relaxed structure and formation energy", "method": {"name": "r²SCAN", "program": "dft", "known_error": "On alloys and other crystals with few anions or none in our tests, it missed measured formation enthalpies by 0.05 eV per atom and volumes by 1.5% on average. Its competing phases and elements may have used any of our builds. Put on one zero, their energies agreed within 0.13 meV per atom in nine of ten, but about one magnetic run in fifty ended in another state."}, "notes": ["A learned potential took the relaxation's first steps, and DFT finished it. No distortion of lower symmetry was looked for, except any that an order of spins or orbitals brings, so the crystal may be unstable against one.", "The hull is built from a list of measured and predicted phases of these elements, in the same method. Most of those were relaxed by a learned potential and then loosely by DFT, which in a few left the potential's cell as it was.", "In our tests the cohesive energies of 22 transition metals missed by 0.4 eV per atom on average, and a compound carries its elements' errors in proportion.", "The states at the Fermi level are averaged over about 0.1 eV.", "A label such as Cu1 counts that element's sites, in the structure's order.", "The formation energy is relative to fcc Cu, fcc Ag and α-Ga.", "Our list of phases has no other structure of this formula, so none was compared."], "values": {"formation_energy_eV_per_atom": 0.013, "energy_above_hull_meV_per_atom": 84, "cohesive_energy_eV_per_atom": 3.07, "band_gap_eV": 0.0, "states_at_fermi_level_per_eV_per_atom": 0.3, "unenhanced_sommerfeld_coefficient_mJ_per_K2_per_mol_of_atoms": 0.71, "density_g_per_cm3": 7.46, "volume_Å3_per_atom": 16.51, "magnetic_order": "none", "dimensions_of_bonding": 3, "is_polar": false, "nearest_neighbours_Å": {"Cu–Ga": 2.48, "Ag–Ga": 2.6}, "neighbours": {"Cu1": "8 Ga (2 at 2.48, 4 at 2.69 and 2 at 2.70 Å) and 4 Cu at 2.64 Å [cuboctahedron]", "Cu2": "8 Ga at 2.48 to 2.72 Å and 2 Cu at 2.64 Å", "Ag": "8 Ga at 2.60 to 2.93 Å and 1 Ag at 3.20 Å", "Ga1": "3 Cu (1 at 2.48 and 2 at 2.56 Å), 2 Ag at 2.60 and 2.74 Å and 4 Ga (2 at 2.69 and 2 at 2.75 Å)", "Ga2": "3 Cu (2 at 2.61 and 1 at 2.70 Å), 2 Ag at 2.67 and 2.93 Å and 5 Ga (2 at 2.77, 1 at 2.89 and 2 at 3.04 Å)", "Ga3": "2 Cu at 2.48 and 2.72 Å, 5 Ga (1 at 2.68, 2 at 2.69 and 2 at 3.04 Å) and 2 Ag at 2.74 Å", "Ga4": "4 Cu (1 at 2.52, 1 at 2.65 and 2 at 2.69 Å), 2 Ag at 2.70 Å and 4 Ga (2 at 2.75 and 2 at 2.77 Å)"}, "shortest_distances_of_other_pairs_Å": {"Cu–Ag": 3.74}, "lowest_mixture_of_other_formulas": [{"formula": "CuGa2", "space_group": "Fm-3m", "share_of_atoms": 0.692, "formation_energy_eV_per_atom": -0.099, "structure_is_by_analogy": true}, {"formula": "Ag3Ga", "space_group": "R3", "share_of_atoms": 0.205, "formation_energy_eV_per_atom": -0.014, "structure_is_by_analogy": true}, {"formula": "Ga", "share_of_atoms": 0.103}], "energy_above_that_mixture_meV_per_atom": 84}, "structure": {"cell": {"a": 7.779, "b": 3.875, "c": 7.964, "beta": 116.58}, "sites": [["Cu", "1a", 0, 0, 0], ["Cu", "2n", 0.0414, 0.5, 0.7956], ["Ag", "2m", 0.471, 0, 0.6868], ["Ga", "2m", 0.1938, 0, 0.3467], ["Ga", "2m", 0.2925, 0, 0.9055], ["Ga", "2n", 0.1928, 0.5, 0.5802], ["Ga", "2n", 0.2661, 0.5, 0.1421]], "relaxed_in": "r²SCAN", "before_relaxation": {"source": "a calculated one from the Alexandria database", "space_group": "P2/m", "cell": {"a": 7.819, "b": 3.99, "c": 8.072, "beta": 116.53}, "sites": [["Cu", "1a", 0, 0, 0], ["Cu", "2n", 0.0426, 0.5, 0.8002], ["Ag", "2m", 0.4732, 0, 0.682], ["Ga", "2m", 0.1832, 0, 0.347], ["Ga", "2m", 0.2938, 0, 0.9043], ["Ga", "2n", 0.1965, 0.5, 0.5857], ["Ga", "2n", 0.2703, 0.5, 0.1462]]}}, "notes_on_the_results": {"notes": ["The CuGa₂ in the mixture lies 21 meV per atom below a measured form, which is in space group P4/mmm (COD 1524302).", "No lower state came from starting with parallel spins."]}, "run_times": {"relaxation_and_ground_state": ["The learned potential PET-MAD, first guess at the structure, which DFT may not use (13 atoms): 15 s on 4 vCPUs (AMD EPYC).", "r²SCAN single point, 2 runs (13 atoms): 14 s (144 k-points, light settings) and 19 s (48 k-points, spin-polarised) on 4 vCPUs (AMD EPYC).", "r²SCAN single point, 3 runs (13 atoms): from 10 s (144 k-points, spin-polarised, light settings) to 15 s (432 k-points) on 16 vCPUs (AMD EPYC), summing to 35 s.", "r²SCAN relaxation, 2 runs (13 atoms): 19 s (180 k-points, 6 steps) and 39 s (432 k-points, 5 steps) on 16 vCPUs (AMD EPYC).", "r²SCAN single point with band energies (13 atoms, 200 k-points, bands at 306 k-points): 33 s on 16 vCPUs (Intel Xeon).", "Together these used 37 vCPU-minutes."]}}